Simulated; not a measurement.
{"formula": "LuVO4", "space_group": "I4_1/amd", "property": "core-level shift in X-ray photoemission", "of": {"line": "Lu 4d", "reference": "lutetium, in space group 194"}, "method": {"name": "r²SCAN without spin–orbit coupling, with a core electron taken out of one atom in a supercell of 48 atoms, and the valence electrons relaxed (ΔSCF). Our own script subtracts the reference crystal's result", "program": "VASP 6.6.1, with our DFT code and pydefect 0.10.1 for a charged supercell's images", "known_error": "We have set no line of Lu against a measurement, and it may miss by more than other elements' did. In our tests on 16 lines of oxides with a gap, 11 shifts were 0.4 to 1.5 eV above the measured ones, by 1.1 on average, and the others, which were Ti's and those of the narrow-gap Bi₂O₂Se, were up to 0.8 below them."}, "notes": ["The hole leaves the supercell charged. The screening part includes a correction of +0.59 eV for its periodic images, with the electrons' permittivity of 3.9 to 4.6 that our DFT code gives in r²SCAN.", "Counted from the valence band's top, as the known error's measurements of such crystals are too, a shift tells as much of that top as of the atom's charge. Counted from the Fermi level, as most spectra are, the line would lie higher by up to that top's real distance from the conduction band. The top is r²SCAN's, whose error differs between kinds of state, so a small shift between two crystals with unlike tops may be the functional's.", "The f states of Lu are treated as ordinary bands, without spin–orbit coupling or a correction for their correlation. If they lie at the valence band's top, the energy, which is counted from there, is less sure than usual.", "A positive shift is a higher binding energy than the reference's. The initial-state part is from the level's depth in the ground state, and the screening part is positive where the hole is screened less well than in the reference. Satellites, vibrations and surfaces are left out.", "The level's depth is from the crystal's own cell, and the screening part from two runs of the supercell with the same settings, with the hole and without. There the hole's atom is a species of its own, and the others may have softer PAW files.", "The reference was calculated at its structure as relaxed in r²SCAN.", "The remaining notes are on the crystal's structure and ground state.", "In our tests on thirteen oxides of pentavalent V, the gap in r²SCAN was from 13% narrower than the measured one to 30% wider, and more often wider."], "values": {"binding_energy_shift_eV": -1.59, "initial_state_part_eV": -3.65, "screening_part_eV": 2.06, "counted_from": "the valence band's top", "reference_counted_from": "the Fermi level"}, "structure": {"origin_choice": 2, "cell": {"a": 7.016, "c": 6.215}, "sites": [["Lu", "4a", 0, 0.75, 0.125], ["V", "4b", 0, 0.25, 0.375], ["O", "16h", 0, 0.0631, 0.1996]], "relaxed_in": "r²SCAN", "starting_structure": "a measured one from the Crystallography Open Database"}, "ground_state": {"method": "r²SCAN", "program": "our DFT code", "energy_above_hull_meV_per_atom": 0, "magnetic_order": "none"}, "notes_on_the_results": {"notes": ["Only the shift is given, since we have no measured line of the reference to set a scale."]}, "run_times": {"this_property": ["Our DFT code, r²SCAN DFPT permittivity and Born charges with their ground state (12 atoms, 4×4×4 k-mesh, 4×4×4 k-mesh for the density and further k-points of its own for the field's response): 15 s on 4 vCPUs (AMD EPYC).", "pydefect, image-charge correction: 3 s on 4 vCPUs (AMD EPYC).", "Its runs, timed or not, include those on its reference."]}}